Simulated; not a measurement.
{"formula": "Ca2Ge7O16", "space_group": "P-4b2", "property": "piezoelectric response", "method": {"name": "r²SCAN, from the Berry phases and stresses of strained cells, the Born charges and the vibrations at Γ, at 0 K", "program": "dft", "known_error": "In our tests of r²SCAN on three crystals like wurtzite, d₃₃ was 2 to 20% from the measured one, and a soft crystal's coefficients, or those whose electrons' and atoms' parts largely cancel, can be much further off."}, "notes": ["The coefficients are the independent ones of one domain, in Voigt's notation, with x along a and y in the plane of a and b. e is for a held strain, and d for a free crystal.", "The remaining notes are on the crystal's structure and ground state.", "The gap in r²SCAN is typically 20 to 30% too narrow, by our tests."], "caution": "Some of these results are doubtful; see the notes after them.", "values": {"largest_longitudinal_e_C_per_m2": null, "largest_longitudinal_d_pC_per_N": null, "largest_shear_d_pC_per_N": null, "size_of_hydrostatic_d_pC_per_N": null, "largest_longitudinal_g_mV_m_per_N": null, "largest_thickness_coupling_k2_percent": null, "largest_shear_thickness_coupling_k2_percent": null, "largest_clamped_film_e31f_C_per_m2": null, "largest_harvesting_figure_GPa": null, "e_C_per_m2": null, "d_pC_per_N": null}, "structure": {"cell": {"a": 11.372, "c": 4.651}, "sites": [["Ca", "4g", 0.1648, 0.6648, 0], ["Ge", "2d", 0, 0.5, 0.5], ["Ge", "4g", 0.3664, 0.8664, 0], ["Ge", "8i", 0.0666, 0.1875, 0.4904], ["O", "8i", 0.001, 0.3833, 0.2519], ["O", "8i", 0.0279, 0.2805, 0.7759], ["O", "8i", 0.0678, 0.8598, 0.3387], ["O", "8i", 0.1698, 0.2343, 0.2312]], "relaxed_in": "r²SCAN", "starting_structure": "a measured one from the Crystallography Open Database"}, "ground_state": {"method": "r²SCAN", "program": "dft", "energy_above_hull_meV_per_atom": 2, "magnetic_order": "none"}, "notes_on_the_results": {"notes": ["The numbers that follow are only as calculated, and are too unsure to count as results. With the atoms free, the lowest eigenvalue of the elastic constants, which counts a shear's constant twice, is 1.8 GPa. That rests on the vibration at 43 cm⁻¹, a small error in which would change it greatly, so the calculation can't tell whether the crystal is mechanically stable.", "Piezoelectric stress coefficients, with x along a and y in the plane of a and b: e₁₅ = 0.06 and e₃₁ = 0.45 C/m². Strain coefficients, for a free crystal, as calculated but too unsure to count: d₁₅ = 1.2 and d₃₁ = 250 pC/N.", "Elastic constants, with the atoms free and no field: C₁₁ = 140, C₁₂ = 138, C₁₃ = 84.1, C₃₃ = 232, C₄₄ = 49.4 and C₆₆ = 49.0 GPa.", "The longitudinal e is largest in size along (x, y, z) = (0.82, 0.00, 0.58), at +0.22 C/m². Of that, +0.06 comes from the electrons with the atoms held, and +0.16 from the atoms' shifts, to which the vibration at 115 cm⁻¹ (48% O and 43% Ge, by kinetic energy) gives +0.10.", "A plate's most nearly longitudinal thickness vibration has a coupling k² of up to 0.3%, with the plate's normal along (x, y, z) = (0.87, 0.00, 0.50). Along it, the static permittivity with the cell held is 9.5, and the stiffness against stretching is 162 GPa. A shear thickness vibration's k² is too unsure to count as a result, since a small error in the forces would change it by more than a quarter.", "In a film that its substrate holds in the plane, the transverse coefficient e₃₁,f, which is the charge on its faces for a stretch in the plane, is up to 0.61 C/m² in size, with the film's normal along (x, y, z) = (0.64, 0.00, 0.77). Its square over the permittivity is too unsure to count as a result, since a small error in the forces would change that by more than a quarter.", "The strain coefficients d are too unsure to count one by one, since together they would change by more than a quarter with C₁₁, C₂₂, … C₆₆ each 1 GPa stiffer and the vibrations stiffer by their likely error. Most of that change comes from the vibrations, the lowest of which is at 43 cm⁻¹. So stiffened, the largest longitudinal d would be 6.9 pC/N, a plate's largest voltage coefficient g would be 78.5 mV m/N and the largest shear coefficient would be 33.6 pC/N. The crystal isn't polar, so an equal pressure on all sides gives no polarisation.", "Those oversensitive figures came out as follows: the shear k² 4.6%, e₃₁,f²/ε 4.4 GPa, the largest longitudinal d 96.6 pC/N, a plate's largest g 697.7 mV m/N and the largest shear coefficient 499.7 pC/N."]}, "run_times": {"this_property": ["r²SCAN DFPT Γ-point phonons, permittivity and Born charges with their ground state (50 atoms, 16 k-points, 128-point k-mesh for the field's response in a reduced basis): 60 min on 16 vCPUs (AMD EPYC).", "r²SCAN single point with Berry-phase polarisation, 5 runs (50 atoms, 54 k-points): 1.7 to 4.2 min each on 16 vCPUs (AMD EPYC), summing to 14 min.", "Together these used 19 vCPU-hours."]}}